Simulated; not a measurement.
{"formula": "Na3Rh2PuS6", "space_group": "C2/m", "property": "relaxed structure and formation energy", "method": {"name": "r²SCAN", "program": "dft", "known_error": "On compounds of Pa to Cm in our tests, with or without rVV10, it missed over 50 measured formation enthalpies by 0.07 to 0.08 eV per atom and 147 volumes by 2.2% on average."}, "notes": ["A learned potential took the relaxation's first steps, and DFT finished it. No distortion of lower symmetry was looked for, except any that an order of spins or orbitals brings, so the crystal may be unstable against one.", "The values with spin–orbit coupling rest on a further run, with no atom moved and the spins started along c. All the others leave it out. With Pa to Cm we haven't tested the coupling's effect on the formation energy against measurement, and it can differ much between functionals and between programs.", "The hull is built from a list of measured and predicted phases of these elements, in the same method. Most of those were relaxed by a learned potential and then loosely by DFT, which in a few left the potential's cell as it was.", "In our tests the cohesive energies of 22 transition metals missed by 0.4 eV per atom on average, and a compound carries its elements' errors in proportion.", "In our tests the cohesive energies of Th to Cm missed by up to 1 eV per atom.", "The density takes Pu's mass number as 244.", "A label such as Na1 counts that element's sites, in the structure's order.", "The formation energy is relative to bcc Na, fcc Rh, distorted δ-Pu (not its usual form, antiferromagnetic in r²SCAN, unlike the real metal) and orthorhombic S₈.", "Our list of phases has no other structure of this formula, so none was compared.", "A partly filled 5f shell has several states in r²SCAN, and a calculation can end in one that is up to 0.1 eV per atom above the lowest, with another gap and another ranking of the magnetic orders.", "The moments on plutonium are the spins alone, without the orbital moment, which opposes the spin and is usually as large or larger. The real moments on plutonium, and their order, may be quite different, or they may vanish. With five 5f electrons plutonium's real moment is about 1 μB at most, and with six it is zero, so a larger spin here doesn't mean a larger real moment.", "Plutonium has no stable isotope, so this crystal is radioactive.", "With spin–orbit coupling a gap in r²SCAN is usually too narrow, so it needn't be nearer the real one than the gap without.", "r²SCAN can choose the wrong magnetic order, or give one to a crystal that really has none."], "values": {"formation_energy_eV_per_atom": -1.231, "energy_above_hull_meV_per_atom": 43, "cohesive_energy_eV_per_atom": 4.15, "band_gap_eV": 0.23, "gap_is_direct": false, "least_direct_gap_eV": 0.35, "density_g_per_cm3": 5.13, "volume_Å3_per_atom": 19.17, "magnetic_order": "antiferromagnetic", "kind_of_order_is_decided_in_this_method": true, "net_moment_μB_per_formula_unit": 0.0, "formation_energy_with_spin_orbit_eV_per_atom": -1.225, "band_gap_with_spin_orbit_eV": 0.0, "dimensions_of_bonding": 3, "is_polar": false, "nearest_neighbours_Å": {"Rh–S": 2.43, "Na–S": 2.71, "Pu–S": 2.72}, "neighbours": {"Na1": "6 S (2 at 2.71 and 4 at 2.95 Å) [NaS₆ octahedron, angles 75 to 105°]", "Na2": "6 S (2 at 2.74, 2 at 2.89 and 2 at 2.98 Å) [NaS₆ octahedron, angles 74 to 107°]", "Rh": "6 S (2 at 2.43 and 4 at 2.44 Å) [RhS₆ octahedron, angles 84 to 97°]", "Pu": "6 S at 2.72 Å [PuS₆ octahedron, angles 84 to 96°]", "S1": "2 Rh at 2.44 Å (96° apart), 3 Na (1 at 2.71 and 2 at 2.89 Å) and 1 Pu at 2.72 Å", "S2": "2 Rh at 2.43 and 2.44 Å (96° apart), 1 Pu at 2.72 Å and 3 Na (1 at 2.74, 1 at 2.95 and 1 at 2.98 Å)"}, "shortest_distances_of_other_pairs_Å": {"Na–Na": 3.46, "Rh–Rh": 3.63, "Rh–Pu": 3.63, "Na–Pu": 3.92, "Na–Rh": 3.95}, "lowest_mixture_of_other_formulas": [{"formula": "NaRhS2", "space_group": "P-3m1", "share_of_atoms": 0.667, "formation_energy_eV_per_atom": -0.941, "structure_is_from": "Alexandria"}, {"formula": "NaPuS2", "space_group": "R-3m", "share_of_atoms": 0.333, "formation_energy_eV_per_atom": -1.938, "structure_is_by_analogy": true}], "energy_above_that_mixture_meV_per_atom": 43}, "structure": {"cell": {"a": 6.292, "b": 10.902, "c": 7.04, "beta": 107.7}, "sites": [["Na", "2a", 0, 0, 0], ["Na", "4g", 0, 0.3412, 0], ["Rh", "4h", 0, 0.167, 0.5], ["Pu", "2d", 0, 0.5, 0.5], ["S", "4i", 0.2011, 0, 0.7096], ["S", "8j", 0.244, 0.1854, 0.2908]], "relaxed_in": "r²SCAN", "before_relaxation": {"source": "a calculated one from the Alexandria database", "space_group": "C2/m", "cell": {"a": 6.309, "b": 10.924, "c": 7.07, "beta": 107.5}, "sites": [["Na", "2a", 0, 0, 0], ["Na", "4g", 0, 0.3401, 0], ["Rh", "4h", 0, 0.1671, 0.5], ["Pu", "2d", 0, 0.5, 0.5], ["S", "4i", 0.2032, 0, 0.7076], ["S", "8j", 0.2468, 0.1835, 0.2927]]}}, "notes_on_the_results": {"notes": ["Through its 6 S, each Na shares edges with 6 Na, 4 Rh and 2 Pu, and corners with 4 Rh and 2 Pu. Through its 6 S, Rh shares edges with 6 Na, 3 Rh and 3 Pu, and corners with 6 Na. Through its 6 S, Pu shares edges with 6 Na and 6 Rh, and corners with 6 Na.", "Its gap is called direct or indirect in the zone of the magnetic cell, which is twice as large as the crystal's primitive cell and folds its bands. r²SCAN puts the filled 5f levels of plutonium too high and the empty ones too low, so the real gap may be much wider than r²SCAN's.", "With spin–orbit coupling any gap is at most 0.05 eV."]}, "run_times": {"relaxation_and_ground_state": ["The learned potential PET-OMat, first guess at the structure, which DFT may not use (12 atoms): 9 s on 4 vCPUs (Intel Xeon).", "r²SCAN single point (12 atoms, 45 k-points, spin-polarised): 75 s on 4 vCPUs (Intel Xeon).", "r²SCAN single point, 10 runs (spin-polarised): from 34 s (12 atoms, 200 k-points, light settings) to 3.2 min (24 atoms, 120 k-points, light settings) on 16 vCPUs, summing to 15 min.", "r²SCAN relaxation (12 atoms, 180 k-points, spin-polarised, 5 steps): 50 s on 16 vCPUs (AMD EPYC).", "r²SCAN single point with band energies, 4 runs (24 atoms, spin-polarised): from 41 s (32 k-points, bands at 15 k-points) to 4.7 min (224 k-points, bands at 187 k-points) on 16 vCPUs, summing to 11 min.", "r²SCAN+SOC single point with band energies (24 atoms, 32 k-points, bands at 15 k-points): 8.5 min on 16 vCPUs (Intel Xeon).", "Together these used 9.6 vCPU-hours."]}}